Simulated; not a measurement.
{"formula": "AgZn2F6", "space_group": "P4_2/mnm", "property": "altermagnetism and spin splitting", "method": {"name": "r²SCAN", "program": "dft", "known_error": "Its classing of a given order agreed with a second analysis for all 137 antiferromagnets in our tests, so it is as sure as the calculated order and structure."}, "notes": ["In the calculated order, spins are opposed in half of the Ag–Ag pairs at 4.74 Å and in half at 6.01 Å. The real crystal's pattern can be another.", "The remaining notes are on the crystal's structure and ground state.", "r²SCAN can choose the wrong magnetic order, or give one to a crystal that really has none."], "caution": "The crystal's structure or ground state is in some doubt; see the notes after the results.", "structure": {"cell": {"a": 4.739, "c": 9.983}, "sites": [["Ag", "2a", 0, 0, 0], ["Zn", "4e", 0, 0, 0.3303], ["F", "4f", 0.3118, 0.3118, 0], ["F", "8j", 0.2925, 0.2925, 0.3192]], "relaxed_in": "r²SCAN", "starting_structure": "a calculated one from the Alexandria database"}, "values": {"is_altermagnet": false, "largest_spin_moment_within_a_sphere_μB": 0.57, "best_other_order_less_best_altermagnet_meV_per_magnetic_atom": -12}, "ground_state": {"method": "r²SCAN", "program": "dft", "energy_above_hull_meV_per_atom": 38, "magnetic_order": "antiferromagnetic"}, "notes_on_the_results": {"notes": ["It isn't an altermagnet, since a translation takes one spin's atoms to the other's, which makes the two spins' bands the same at every k-point. Of the orders that were searched, the best altermagnet lies 12 meV per Ag higher. That compares the best order of each sort on the structure and k-points of the search's rougher runs, and so leaves out what each gains by relaxing.", "The remaining notes are on the crystal's structure and ground state.", "Without a U, the gap in r²SCAN of a compound with moments on an open d shell can be several times too narrow."]}}